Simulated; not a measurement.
{"formula": "Pu2AsS", "space_group": "R-3m", "property": "Bader charges", "method": {"name": "r²SCAN, with Bader's analysis of the density", "program": "our DFT code", "known_error": "In our tests on over 100 crystals, our DFT code's and VASP's mean charges of an element differed by 0.01 e in the median, and by about 0.3 e at most, in perchlorates, where our DFT code's match a calculation with all the electrons."}, "notes": ["A Bader charge is not an oxidation state: in a salt it's usually smaller, and in an alloy it also counts how the atoms share the space.", "Our own script averages the atoms' charges, and gives any maximum of the density on a bond between two like atoms of a non-metal or metalloid to those atoms.", "Electrons between the atoms, as in an electride, count as an atom's unless the density has a maximum there.", "The values leave out spin–orbit coupling.", "The remaining notes are on the crystal's structure and ground state.", "A partly filled 5f shell has several states in r²SCAN, and a calculation can end in one that is up to 0.1 eV per atom above the lowest, with another gap and another ranking of the magnetic orders. In our tests, r²SCAN's volumes for metals with moments on plutonium ran from 6% too small to 10% too large.", "The ground state's moments on plutonium are the spins alone, without the orbital moments that spin–orbit coupling brings. The real moments on plutonium, and their order, may be quite different, and in many such metals they vanish.", "DFT can miss strong correlation in the 5f bands of plutonium, so the real states at the Fermi level may be quite different.", "r²SCAN can give a metal moments that are too large, or that the real one lacks, and can choose the wrong order."], "structure": {"cell": {"a": 4.064, "c": 20.304}, "sites": [["Pu", "6c", 0, 0, 0.2487], ["As", "3a", 0, 0, 0], ["S", "3b", 0, 0, 0.5]], "relaxed_in": "r²SCAN", "starting_structure": "a calculated one from the Alexandria database"}, "values": {"mean_charges_e": {"Pu": 1.51, "As": -1.59, "S": -1.43}, "mean_basin_volumes_Å3": {"Pu": 21.5, "As": 28.8, "S": 25.1}}, "ground_state": {"method": "r²SCAN", "program": "our DFT code", "energy_above_hull_meV_per_atom": 13, "magnetic_order": "antiferromagnetic"}, "run_times": {"this_property": ["Our DFT code, r²SCAN single point with Bader charges (8 atoms, 432 k-points, spin-polarised): 78 s on 4 vCPUs (Intel Xeon)."]}}